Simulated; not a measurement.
{"title": "Selective deposition: MoO₂Cl₂ [dichlorodioxomolybdenum] on a layer of the inhibitor SiMe₃(NMe₂) [(dimethylamino)trimethylsilane] on bare Ru(0001)", "layer": {"each_molecule_binds_by": "SiMe₃(NMe₂) → SiC₅H₁₄N* + ½ H₂", "molecules_in_the_full_cell": 3, "molecules_per_nm2": 1.9, "note": "The layer is taken as given here, whether or not it would form and last at a process's temperature."}, "notation": "A star marks what is bound to the surface, and an inhibitor's group is written as its formula in square brackets.", "series": [{"series": "Selective deposition: MoO₂Cl₂ [dichlorodioxomolybdenum] on a layer of SiMe₃(NMe₂) [(dimethylamino)trimethylsilane] on each surface", "what_changes": "the surface"}, {"series": "Selective deposition: each precursor on a layer of SiMe₃(NMe₂) [(dimethylamino)trimethylsilane] on bare Ru(0001)", "what_changes": "the precursor"}, {"series": "Selective deposition: MoO₂Cl₂ [dichlorodioxomolybdenum] on a layer of each inhibitor on bare Ru(0001)", "what_changes": "the inhibitor"}], "method": {"slab": "The slab was cut from the bulk crystal, with 4 atomic layers. The lowest 2 are held at the bulk's places. Its pattern was then repeated in a wider cell. Learned potentials proposed the layer's packing. For this record DFT relaxed all but the 50 held atoms of the slab's 163 (Ru₁₀₀Si₃C₁₅H₄₂N₃), in a periodic cell of 13.49 by 13.49 Å at 120° (1.57 nm²) that is 25 Å high. Those atoms and that height are the full layer's.", "dft": "Plane-wave PAW DFT, with a cutoff of 540 eV (around which the plane waves fade out), a 2×2 mesh of k-points shifted from Γ by 0.5 and 0.5 of a step, Gaussian smearing of 0.2 eV and a dipole correction. Each gas is one molecule in a box, at the same cutoff. Structures were converged on r²SCAN+rVV10's own forces, to 0.05 eV/Å, or at worst 0.1, unless a doubt says otherwise, by our optimiser, in which a learned potential only chooses the next point. Each energy is then a single point with a search for lower electronic states, magnetic ones included. The values in optB88-vdW and rev-vdW-DF2 are such single points on r²SCAN+rVV10's structures, and not those methods' own minima or saddles.", "search": "The structures were proposed by the potential PET-MAD (PET-MAD-S 1.6, learned from r²SCAN without spin), with D3(BJ) added. For binding, the whole precursor was dropped on the layer from up to 32 starts, and the lowest were briefly annealed with the layer. A reaction's own start counts as bound too, unless the potential's way in to it has a hump that would hinder it. A lower start behind such a hump is noted, or listed as a reaction if it binds by over 1.8 eV. Each search's energies count from the lowest, in DFT, of a few forms of the layer alone, among them any lower one that it had itself made. These reactions were searched, unless a note says otherwise: the sort that is fastest on the clean face and up to two others, at the roomiest places that the layer leaves, and the likeliest of a few sorts of attack on the inhibitor. For each, the precursor was lowered into the layer from up to 32 starts, held with its bonds half made, and annealed. The lowest structures were climbed to saddles, or scanned along those bonds. Where the top was low, the precursor was also drawn back out by stages, to look for a higher point on its way in. DFT then converged the best path's top and its products, but didn't follow the path between them. A saddle has a negative curvature in DFT along the reacting bonds, and may have soft unstable motions besides. Where none was reached, the top is a structure that springs held, without the springs' energy, which can lie above or below the true saddle. Where the way in has a top too, the values are for the one whose free energy at 500 K is estimated to be higher, and each rate takes whichever is higher by its own method and temperature. A second learned potential also annealed some of the best structures, and its structure is used where DFT found that clearly lower. A lower pose or path, or another reaction altogether, may exist.", "states": "All of these are r²SCAN+rVV10's, unless a key names another method. An atom's number is its place in the cell, and a bonded neighbour is any atom within about 1.3 times the sum of the covalent radii, which at a saddle can be a mere contact. Energies count from the surface before the step, with any arriving gas far away. The dipole is the whole cell's, and is positive where its positive end is on top. The room above a site is the mean distance to the inhibitors' nearest heavy atom from points 1.5, 3 and 4.5 Å above it, each counted up to 6 Å. Positions are those of the precursor and the atoms that hold it, with the vacuum along +z.", "rates": "Rates are by transition-state theory, from each named method's energies on r²SCAN+rVV10's structures, with a value for each temperature. The spread is the range of the methods' logarithms. rev-vdW-DF2 and optB88-vdW are close kin, so their agreement shows little. Gases are ideal, with their translation, rigid rotation, symmetry number and spin. Vibrations from the clean face are r²SCAN+rVV10's harmonic ones for the same sort of state without the inhibitor, so they leave out any entropy that crowding takes. Estimated vibrations come from a rule of ours, which turns a gas's rigid motions into soft vibrations and is fitted to calculated ones, so their prefactors are only typical ones. On 919 calculated states, most of them outside that fit, it misses the free energy's thermal part by 12% on average (about 13-fold in a rate at 280 °C), and by far more with bulky ligands, so it's shifted to match a like calculated state where there is one. Every site is taken to cover 0.2 nm², to match the calculated one, to ignore its neighbours and to trap each molecule that strikes it while it's empty. Desorption follows from that by detailed balance. “At once” marks a constant over kT/h, about 10¹³ s⁻¹, where this theory fails and no spread is given. A reaction's rate is how fast an unreacted site is converted for good, if that were its only reaction. A product can fall back until its by-product leaves, or until a further step uses it up, which is assumed to take a second. Only the time that a site spends unreacted is counted, unless a reaction's note says otherwise, so a rate can exceed that step's. A reaction with no barrier, whose product lies below the bound molecule, is taken straight from the gas, with no wait as that molecule, so its rate is an upper limit. The rate includes the wait for a molecule, so it can't exceed the collisions, and methods that all reach that limit may still differ on the barrier. Tunnelling, other conformers and a weakly bound molecule's free gliding are left out, so the spread isn't the whole error. These are single steps on an ideal face, and not rates of growth. An unbonded top on the way in has a loose molecule's estimate, plus 0.14 eV at 500 K, which is the mean excess of six such tops' own vibrations on oxides."}, "known_errors": ["This method's transition states missed our check against measurements: r²SCAN+rVV10 put 18 of 19, mostly of small molecules on silicon and metals, lower against the gas than experiments do, and was off by 0.38 eV on average (76% of their mean size, or 3.7 decades in a rate at 250 °C), and rev-vdW-DF2 by 0.30 eV (59%). A second check judged r²SCAN+rVV10's mean errors by pass marks that we fixed beforehand. Its measurements are mostly of small molecules, and its desorptions mostly of weakly bound ones, near 200 K. The 55 free-energy barriers to desorption from metals were 22% off, mostly too high, which passes, but is no better than guessing one value for all (rev-vdW-DF2 was 30% off, mostly too low, and misses). Without Au and Ag r²SCAN+rVV10's error is 32%, which would miss. The 31 on bare oxides and graphite were 18% off, which passes (rev-vdW-DF2 was 29% off, and misses). The 20 prefactors of desorption were 1.5 decades off, mostly too high, which only just passes, but is no better than guessing one value for all. The 16 free-energy barriers to a first reaction on metals were 26% off, mostly too low, which misses (rev-vdW-DF2 was 26% off, mostly too low, and misses). The 14 free-energy barriers to a layer's decomposition on metals were 51% off, mostly too high, which misses, and is no better than guessing one value for all (rev-vdW-DF2 was 50% off, and misses). The worst was four times too high, in a perfect layer that left its fragments no free site, and 3 more layers gave no value. The 10 chances that a precursor reacts at a collision were 4.2 decades off, too high in 8, which misses, and is no better than guessing one value for all (rev-vdW-DF2 was 4.0 decades off, too high in 8, and misses). About half of those references are our estimates from the dose that saturates a face, whereas the calculation is for its best site. The 12 chances that H₂ or CH₄ reacts at a collision with a metal were 1.6 decades off, too high in 12, which passes (rev-vdW-DF2 was 1.0 decades off, too high in 10, and passes). The 43 full layers' densities were 27% off, which misses. On metals the outcome was right for 42 of 43 molecules that react on heating, and 18 of 27 that leave whole, which misses. Another 5 of its slowest cases hadn't ended. No rate was checked for a precursor of Mo, Ru or Hf, on a native oxide, or for any precursor on a layer.", "The layer is one packing in a small periodic cell, on an ideal slab, and a missing molecule repeats in every cell. A real layer has a range of gaps, and boundaries and dirt, and can spread aside to make room. A co-reactant can also change it, as by hydrolysing a silane's remaining ligands. So these numbers don't say whether a real film grows. No barrier in a layer has been checked against a measurement.", "Forty cases on layers were searched again, from another seed and with twice the effort. In r²SCAN+rVV10, 76 bound states moved by 0.06 eV on average (5% of the binding), and three were lower by 0.2 to 0.9 eV. 126 reactions' tops moved by 0.15 eV (13% of their mean distance from the gas's level): 12 were lower by 0.2 to 1.3 eV, and 14 higher by 0.2 to 1.0. So the fastest rate at 250 °C moved over a hundredfold on 17 of 75 faces. Both searches share their potentials and their rules for sites, and can miss the same path.", "Outside the rates, energies are electronic ones, extrapolated to no smearing, with no zero-point, thermal or entropy terms and no spin–orbit coupling. They hold for this slab and coverage, and the slab's size wasn't varied for this case.", "These are calculated steps on ideal slabs, and no forecast of whether or where a film grows, even where the methods agree. A rule that we built on such steps called 22 of 50 published cases of selective deposition rightly (44%), where always saying “no selectivity” gets 25."], "on_the_full_layer": {"the_layer_alone": {"room_above_the_roomiest_site_Å": 3.2, "work_function_eV": 3.06, "dipole_e_Å": 1.83}, "binding": {"value": {"quantity": "adsorption energy of the whole precursor, which is negative where it binds", "eV": {"r²SCAN+rVV10": -1.32, "optB88-vdW": -0.98, "rev-vdW-DF2": -0.74}, "agreement": "The slab's 3 methods with dispersion agree on the sign, and span 0.58 eV, or 44% of r²SCAN+rVV10's value."}, "held_by": "bonding of its O to the face's Ru", "shortest_distances_Å": {"its O to the face's Ru": 2.07}, "height_of_its_Mo_above_the_undisturbed_layer's_highest_heavy_atom_Å": -0.7, "bader_charge_of_the_bound_molecule_e": -0.88, "notes_on_the_results": {"doubts": ["The whole precursor binds more strongly once it has entered between the inhibitors, which is listed as a reaction."]}}, "reactions": [{"sort": "scission of its Mo–Cl bond", "equation": "MoO₂Cl₂ → MoO₂Cl* + Cl*"}, {"sort": "the whole precursor's entry between the inhibitors, to bind there", "equation": "MoO₂Cl₂ → MoO₂Cl₂*, between the inhibitors"}], "not_searched": ["No further reaction was searched, since in the learned potential the precursor reacts freely with the face itself."], "rates": {"celsius": [250, 400, 550], "gas_pressure_Pa": 10, "log10_collisions_with_a_site_per_second": [4.2, 4.2, 4.1], "the_whole_molecule": {"vibrations": "estimated", "entropy_of_adsorption_J_per_mol_K_at_400_C_and_1_bar": -181, "desorption": {"log10_prefactor_per_second_at_400_C": 17.4, "arrhenius_activation_energy_eV_at_400_C": {"r²SCAN+rVV10": 1.19, "rev-vdW-DF2": 0.61, "optB88-vdW": 0.85}, "log10_rate_constant_per_second": {"r²SCAN+rVV10": [5.9, 8.5, 10.1], "rev-vdW-DF2": [11.5, 12.8, "at once"], "optB88-vdW": [9.2, 11.0, 12.2], "spread": [5.6, 4.3, null]}}, "log10_share_of_sites_taken_if_it_did_not_react": {"r²SCAN+rVV10": [-1.7, -4.3, -6.0], "rev-vdW-DF2": [-7.2, -8.7, -9.5], "optB88-vdW": [-4.9, -6.9, -8.1], "spread": [5.5, 4.4, 3.5]}}, "reactions": [{"equation": "MoO₂Cl₂ → MoO₂Cl* + Cl*"}, {"equation": "MoO₂Cl₂ → MoO₂Cl₂*, between the inhibitors"}]}}, "run_times": ["annealing of the layer with the learned potential PET-MAD and D3(BJ), 2 runs (142 to 163 atoms): 579 to 764 s each on 16 vCPUs (Intel Xeon).", "search for the precursor's poses on the layer with the learned potential PET-MAD and D3(BJ), 2 runs (147 to 168 atoms): 754 to 964 s each on 16 vCPUs (AMD EPYC, Intel Xeon).", "search for the precursor's reaction in the layer with the learned potential PET-MAD and D3(BJ), 2 runs (147 to 168 atoms): 2,759 to 3,265 s each on 16 vCPUs (AMD EPYC, Intel Xeon).", "r²SCAN+rVV10 relaxation of a molecule in the DFT code, with the learned potential PET-MAD choosing the steps (5 atoms): 22 s on 8 vCPUs (AMD EPYC).", "r²SCAN+rVV10 single point of a molecule in the DFT code, with a search for lower electronic states (5 atoms): 33 s on 8 vCPUs (AMD EPYC).", "r²SCAN+rVV10 relaxation, with the learned potential PET-MAD choosing the steps, 13 runs (142 to 168 atoms): 132 to 1,199 s each on 16 vCPUs (AMD EPYC).", "anneals by molecular dynamics, and relaxations with a learned potential, and not DFT, 3 runs (147 to 168 atoms): 150 to 187 s each on one shared H100.", "r²SCAN+rVV10 single point, with a search for lower electronic states, 10 runs (142 to 168 atoms): 1,551 to 2,683 s each on 16 vCPUs (AMD EPYC).", "r²SCAN+rVV10 relaxation, with the learned potential PET-MAD choosing the steps (168 atoms): 841 s on 32 vCPUs (AMD EPYC).", "r²SCAN+rVV10 single point, with a search for lower electronic states, 2 runs (168 atoms): 658 to 1,106 s each on 32 vCPUs (AMD EPYC, Intel Xeon).", "r²SCAN+rVV10 held relaxation, with the learned potential PET-MAD choosing the steps (168 atoms): 394 s on 16 vCPUs (AMD EPYC).", "r²SCAN+rVV10 held relaxation, with the learned potential PET-MAD choosing the steps (168 atoms): 1,117 s on 32 vCPUs (Intel Xeon).", "r²SCAN+rVV10 search for a saddle in the DFT code, with the learned potential PET-MAD choosing the steps, 2 runs (168 atoms): 672 to 1,028 s each on 16 vCPUs (AMD EPYC).", "rev-vdW-DF2 single point, with a search for lower electronic states, 8 runs (142 to 168 atoms): 738 to 1,996 s each on 16 vCPUs (AMD EPYC).", "optB88-vdW single point, with a search for lower electronic states, 8 runs (142 to 168 atoms): 632 to 1,332 s each on 16 vCPUs (AMD EPYC).", "rev-vdW-DF2 single point of a molecule in the DFT code, with a search for lower electronic states (5 atoms): 16 s on 8 vCPUs (AMD EPYC).", "optB88-vdW single point of a molecule in the DFT code, with a search for lower electronic states (5 atoms): 15 s on 8 vCPUs (AMD EPYC).", "rev-vdW-DF2 single point, with a search for lower electronic states, 2 runs (168 atoms): 421 to 423 s each on 32 vCPUs (AMD EPYC).", "optB88-vdW single point, with a search for lower electronic states, 2 runs (168 atoms): 430 to 639 s each on 32 vCPUs (AMD EPYC, Intel Xeon)."]}